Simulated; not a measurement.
{"formula": "RbKNp2Cl8", "space_group": "P-1", "property": "magnetic ordering temperature, exchange couplings and magnons", "method": {"name": "r²SCAN+U (U = 1 eV on Np) fit to collinear orders' energies, with a classical Monte Carlo", "program": "The DFT code and UppASD 6.0.2", "known_error": "Our tests had too few crystals with such spins to give its error."}, "notes": ["These values belong to the calculated collinear order, which may well not be the real one, and another order would have others.", "The couplings are from the energies of collinear orders, with the relaxed crystal held. 21 runs were made, in cells of up to 24 atoms. The k-meshes have 12 to 24 points.", "The Curie–Weiss temperature is much rougher than an ordering temperature, and can have the wrong sign where couplings compete.", "With the same couplings, quantum spins S would have mean-field and Curie–Weiss temperatures (S + 1)/S times as large as these classical ones.", "With a U the couplings and magnons may still be too strong. Classical spins order too low, which can hide that in the temperature.", "The remaining notes are on the crystal's structure and ground state.", "The ground state's moments on neptunium are the spins alone, without the orbital moments that spin–orbit coupling brings. The real moments on neptunium, and their order, may be quite different, or they may vanish.", "With spin–orbit coupling a gap in r²SCAN+U is usually too narrow, so it needn't be nearer the real one than the gap without.", "r²SCAN+U can choose the wrong magnetic order, or give one to a crystal that really has none."], "caution": "Some of these results are doubtful; see the notes after them.", "values": {"curie_temperature_K": null}, "structure": {"cell": {"a": 6.576, "b": 7.396, "c": 8.721, "alpha": 90.45, "beta": 91.45, "gamma": 91.24}, "sites": [["Rb", "1a", 0, 0, 0], ["K", "1b", 0, 0, 0.5], ["Np", "2i", 0.4999, 0.5003, 0.2522], ["Cl", "2i", 0.2621, 0.1996, 0.2656], ["Cl", "2i", 0.2674, 0.195, 0.7471], ["Cl", "2i", 0.277, 0.6376, 0.4971], ["Cl", "2i", 0.2789, 0.6302, 0.9963]], "relaxed_in": "r²SCAN+U (U = 1 eV on Np)", "starting_structure": "a calculated one from the Alexandria database"}, "ground_state": {"method": "r²SCAN+U", "program": "dft", "energy_above_hull_meV_per_atom": 89, "magnetic_order": "ferromagnetic", "kind_of_order_is_decided_in_this_method": false}, "notes_on_the_results": {"notes": ["Because of the f moments of Np, none of the figures below is given as a value.", "They are fitted to E = −Σ J e·e over pairs of unit vectors, so a positive J favours parallel spins. There are 9 couplings, out to 8.7 Å, which take in those of longer bonds. Of the couplings, 4 are too small to tell from none, and taken as none. The fit has no separate term for 4 bonds within that reach, the shortest at 7.96 Å, so their couplings are either missing or taken in by others. The fit misses the energies by 0.01 meV per spin, where those energies span 0.41 meV per spin. The spins are Np 4.0 μB, by the orders' net moments. Spin–orbit coupling is left out, and the functional describes the f moments of Np badly, so what follows may be far from the truth.", "The chief couplings in meV, each with the first atom's number of such neighbours: Np–Np +0.16 (1 at 4.32 Å), +0.21 (1 at 4.40 Å), +0.01 (1 at 7.78 Å), +0.01 (1 at 7.82 Å), +0.02 (2 at 8.72 Å).", "All of one atom's couplings add up to: Np +0.44 meV.", "In the model this order is stable against every small turn, so no spiral, canting or other order lies lower.", "In a classical Monte Carlo (UppASD) it orders at 0.39 K, against 1.7 K in mean field. In one direction its order has next to no stiffness, since its layers or chains are hardly coupled or since couplings cancel, and a lone layer or chain of such spins never quite orders. So the Monte Carlo's figure is only an estimate: the temperature at which the order spreads across the finite sample that was simulated, or across one of its layers. Whether and where the real crystal orders would depend on its anisotropy and on quantum fluctuations, which are left out. The Curie–Weiss temperature is +1.7 K for these classical spins.", "Magnons, by UppASD's linear spin-wave theory without anisotropy: their band is 0.40 meV wide, and some spins twist almost freely, at least in one direction, so no stiffness is given for the long waves.", "The remaining notes are on the crystal's structure and ground state.", "The magnetic order is undecided, since the lowest states are too close to rank with confidence."]}, "run_times": {"this_property": ["r²SCAN+U single point, 2 runs (12 atoms, 24 k-points, spin-polarised): 46 s to 3.9 min each on 4 vCPUs (Intel Xeon).", "r²SCAN+U single point, 19 runs (24 atoms, spin-polarised): from 27 s (12 k-points) to 2.7 min (18 k-points) on 16 vCPUs, summing to 18 min.", "UppASD, classical Heisenberg Monte Carlo temperature scan with the model's ground state and spin waves (2 spins and 6 couplings per cell, supercells of some thousands of spins): 15 s on 16 vCPUs (Intel Xeon).", "Together these used 5.1 vCPU-hours."]}}